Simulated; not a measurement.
{"formula": "ZnInAlS4", "space_group": "I-4", "property": "infrared spectrum", "method": {"name": "r²SCAN, from the harmonic vibrations at Γ and the Born charges", "program": "dft", "known_error": "In our tests of r²SCAN on 200 measured infrared and Raman lines of 41 crystals, half of the frequencies were within 1.6% and nine in ten within 7%, soft ones worst, but no intensity was compared with a measurement."}, "notes": ["By symmetry, the optical modes are 3A, seen in Raman spectra alone; and 5B + 5E, seen in both Raman and infrared spectra.", "Only a few kinds of bond are examined in naming a mode's motion, so it may also stretch others.", "The lines are at their harmonic, transverse frequencies. Stability away from Γ wasn't calculated. Intensities are areas, averaged over directions and for a mole of the formula as it's written. A relative one has the largest as 100, and is null where symmetry forbids the line. Brackets give the direction of the field that is absorbed. Only the main shares of the kinetic energy are given.", "The remaining notes are on the crystal's structure and ground state.", "The gap in r²SCAN is typically 20 to 30% too narrow, by our tests."], "caution": "Some of these results are doubtful; see the notes after them.", "structure": {"cell": {"a": 5.526, "c": 10.413}, "sites": [["Zn", "2a", 0, 0, 0], ["In", "2b", 0, 0, 0.5], ["Al", "2c", 0, 0.5, 0.25], ["S", "8g", 0.2345, 0.2444, 0.1354]], "relaxed_in": "r²SCAN", "starting_structure": "a calculated one, made by putting other elements into a structure from the Materials Project or the Crystallography Open Database and relaxing it with the learned potential PET-OMat"}, "values": {"infrared_active_lines": 10, "strongest_line_cm-1": 446, "its_intensity_km_per_mol": 679, "total_intensity_km_per_mol": 2491, "highest_polar_longitudinal_frequency_cm-1": 475, "lines": [{"frequency_cm-1": 91, "symmetry": "B (∥ c)", "relative_intensity": 0, "raman_active": true, "kinetic_energy": "Zn 45%, In 42%"}, {"frequency_cm-1": 103, "symmetry": "E (⊥ c)", "relative_intensity": 9, "raman_active": true, "kinetic_energy": "S 50%, In 26%, Zn 19%"}, {"frequency_cm-1": 132, "symmetry": "E (⊥ c)", "relative_intensity": 7, "raman_active": true, "kinetic_energy": "Zn 39%, S 24%, In 21%"}, {"frequency_cm-1": 203, "symmetry": "B (∥ c)", "relative_intensity": 13, "raman_active": true, "kinetic_energy": "S 75%, Al 24%"}, {"frequency_cm-1": 216, "symmetry": "A", "relative_intensity": null, "raman_active": true, "kinetic_energy": "S 100%"}, {"frequency_cm-1": 258, "symmetry": "B (∥ c)", "relative_intensity": 33, "raman_active": true, "kinetic_energy": "S 42%, Zn 31%, In 17%", "motion": "stretches Zn–S"}, {"frequency_cm-1": 259, "symmetry": "E (⊥ c)", "relative_intensity": 19, "raman_active": true, "kinetic_energy": "S 67%, Zn 20%", "motion": "stretches Zn–S"}, {"frequency_cm-1": 308, "symmetry": "A", "relative_intensity": null, "raman_active": true, "kinetic_energy": "S 100%"}, {"frequency_cm-1": 313, "symmetry": "E (⊥ c)", "relative_intensity": 97, "raman_active": true, "kinetic_energy": "S 82%"}, {"frequency_cm-1": 342, "symmetry": "B (∥ c)", "relative_intensity": 2, "raman_active": true, "kinetic_energy": "S 90%"}, {"frequency_cm-1": 356, "symmetry": "A", "relative_intensity": null, "raman_active": true, "kinetic_energy": "S 100%"}, {"frequency_cm-1": 407, "symmetry": "B (∥ c)", "relative_intensity": 87, "raman_active": true, "kinetic_energy": "Al 58%, S 42%", "motion": "stretches Al–S"}, {"frequency_cm-1": 446, "symmetry": "E (⊥ c)", "relative_intensity": 100, "raman_active": true, "kinetic_energy": "Al 62%, S 38%", "motion": "stretches Al–S"}]}, "ground_state": {"method": "r²SCAN", "program": "dft", "energy_above_hull_meV_per_atom": 3, "magnetic_order": "none"}, "notes_on_the_results": {"notes": ["The second strongest line, at 313 cm⁻¹, is 97% as strong as the strongest, so a small error could make them change places.", "The Born charges, as means over directions and each element's atoms, are 2.04 for Zn, 2.85 for In, 2.53 for Al and −1.85 for S. A line's dipole needn't follow from the mean Born charges, since their principal values run from −2.37 to −1.04 for S."]}, "run_times": {"this_property": ["r²SCAN DFPT Γ-point phonons, permittivity and Born charges with their ground state (7 atoms, 5×5×5 k-mesh, further k-points of its own for the field's response): 33 s on 4 vCPUs (AMD EPYC 9R45)."]}}